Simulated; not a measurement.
{"formula": "HfZrO4", "space_group": "I4_1md", "property": "phonon spectrum", "method": {"name": "harmonic phonons by finite displacements in r²SCAN", "program": "The DFT code for the forces and phonopy 4.13 for the interpolation, with our own scripts for the force constants and sums", "known_error": "In our tests of r²SCAN on insulators without moments, the highest optical frequency at Γ, without any longitudinal shift, was typically 1.3% from the measured one (91 crystals) and the entropy at 298 K 1.2% (62), with nine in ten within about 6 and 4%, but one soft polar mode was 30% too low."}, "notes": ["The force constants are from frozen waves at 4 distinct wavevectors, on a superlattice that is at least 14 Å across.", "The LO–TO splitting is from Born charges and ε∞ found by perturbation theory with r²SCAN.", "The optical frequencies at Γ are without the shift of the longitudinal modes.", "The sums over the modes are given whether or not the crystal survives to each temperature, and leave out anharmonicity and thermal expansion.", "An instability between the calculated wavevectors could be missed, as could a weak one to a uniform strain.", "The Debye temperature is that of a Debye spectrum with the same mean frequency, and can lie far from the usual one, which rests on the sound waves.", "The dispersion's lines are in the reciprocal axes of the conventional cell, and run from Γ up to the wave that doubles the primitive cell. A point with * is interpolated, which is least sure for the lowest branches, and can make a real mode imaginary. At ζ = 0 the longitudinal modes have their shift for that direction.", "Wavevectors q are in the reciprocal axes of the conventional cell.", "The values leave out spin–orbit coupling.", "The remaining notes are on the crystal's structure and ground state.", "The gap in r²SCAN is typically 20 to 30% too narrow, by our tests."], "values": {"has_imaginary_modes": false, "highest_frequency_cm-1": 735, "optical_frequencies_at_gamma_cm-1": [76, 76, 82, 82, 95, 95, 98, 98, 125, 125, 126, 130, 142, 142, 159, 170, 174, 174, 176, 193, 230, 233, 233, 237, 272, 272, 276, 307, 323, 323, 323, 323, 324, 342, 342, 342, 344, 407, 409, 444, 444, 448, 448, 454, 454, 458, 458, 524, 525, 525, 526, 552, 553, 575, 575, 576, 576, 595, 595, 600, 654, 661, 661, 686, 686, 686, 687, 724, 724], "highest_longitudinal_frequency_at_gamma_cm-1": 735, "frequencies_at_zone_boundary_cm-1": {"q = (0, 0, 1)": [34, 34, 66, 66, 73, 73, 90, 90, 94, 94, 123, 123, 126, 126, 140, 140, 147, 147, 177, 177, 209, 209, 221, 221, 228, 228, 251, 251, 281, 281, 286, 286, 298, 298, 334, 334, 334, 334, 386, 386, 387, 387, 408, 408, 476, 476, 477, 477, 480, 480, 495, 495, 569, 569, 570, 570, 573, 573, 574, 574, 614, 614, 646, 646, 660, 660, 698, 698, 700, 700, 715, 715], "q = (1/2, 0, 1/2)": [58, 73, 86, 94, 96, 104, 109, 118, 120, 120, 125, 133, 145, 146, 164, 170, 171, 180, 186, 190, 203, 212, 217, 224, 228, 232, 250, 254, 257, 263, 264, 266, 286, 292, 293, 298, 372, 378, 383, 384, 399, 405, 406, 408, 412, 420, 446, 449, 495, 502, 539, 540, 543, 544, 559, 564, 565, 567, 590, 595, 596, 600, 630, 646, 682, 686, 704, 706, 709, 714, 717, 718], "q = (1/2, 1/2, 0)": [64, 64, 68, 68, 81, 81, 89, 89, 129, 129, 153, 153, 161, 161, 174, 174, 186, 186, 193, 193, 203, 203, 214, 214, 216, 216, 222, 222, 238, 238, 251, 251, 307, 307, 330, 330, 363, 363, 363, 363, 372, 372, 412, 412, 466, 466, 466, 466, 488, 488, 488, 488, 529, 529, 570, 570, 579, 579, 596, 596, 598, 598, 627, 627, 702, 702, 706, 706, 714, 714, 731, 731]}, "dispersion_cm-1": {"(ζ, 0, 0)": {"ζ = 0": [0, 0, 0, 76, 81, 82, 94, 95, 95, 98, 123, 125, 126, 130, 142, 142, 159, 170, 174, 174, 176, 193, 226, 230, 233, 234, 237, 272, 272, 276, 307, 323, 323, 323, 324, 324, 342, 342, 342, 344, 407, 409, 444, 444, 448, 454, 454, 454, 458, 525, 525, 525, 526, 552, 553, 575, 575, 576, 576, 595, 595, 600, 654, 661, 661, 686, 686, 686, 687, 724, 724, 735], "ζ = 1/2*": [56, 58, 70, 92, 93, 104, 107, 112, 118, 125, 126, 136, 143, 146, 161, 170, 172, 182, 187, 189, 204, 206, 215, 223, 228, 237, 252, 255, 258, 265, 269, 271, 278, 285, 300, 300, 318, 322, 385, 386, 399, 408, 414, 439, 456, 456, 456, 488, 488, 502, 503, 506, 510, 528, 563, 564, 584, 586, 588, 589, 604, 604, 629, 647, 673, 693, 701, 706, 708, 718, 720, 722], "ζ = 1": [34, 34, 66, 66, 73, 73, 90, 90, 94, 94, 123, 123, 126, 126, 140, 140, 147, 147, 177, 177, 209, 209, 221, 221, 228, 228, 251, 251, 281, 281, 286, 286, 298, 298, 334, 334, 334, 334, 386, 386, 387, 387, 408, 408, 476, 476, 477, 477, 480, 480, 495, 495, 569, 569, 570, 570, 573, 573, 574, 574, 614, 614, 646, 646, 660, 660, 698, 698, 700, 700, 715, 715]}, "(ζ, ζ, 0)": {"ζ = 0": [0, 0, 0, 76, 81, 82, 94, 95, 95, 98, 123, 125, 126, 130, 142, 142, 159, 170, 174, 174, 176, 193, 226, 230, 233, 234, 237, 272, 272, 276, 307, 323, 323, 323, 324, 324, 342, 342, 342, 344, 407, 409, 444, 444, 448, 454, 454, 454, 458, 525, 525, 525, 526, 552, 553, 575, 575, 576, 576, 595, 595, 600, 654, 661, 661, 686, 686, 686, 687, 724, 724, 735], "ζ = 1/4*": [37, 41, 84, 86, 90, 98, 107, 113, 116, 120, 126, 131, 137, 141, 153, 155, 162, 174, 176, 182, 201, 211, 215, 220, 224, 230, 250, 251, 253, 257, 264, 283, 294, 302, 307, 324, 357, 358, 361, 361, 384, 403, 433, 436, 456, 457, 458, 459, 475, 503, 503, 513, 513, 559, 560, 568, 569, 580, 595, 600, 604, 604, 610, 651, 685, 686, 695, 705, 706, 721, 727, 733], "ζ = 1/2": [64, 64, 68, 68, 81, 81, 89, 89, 129, 129, 153, 153, 161, 161, 174, 174, 186, 186, 193, 193, 203, 203, 214, 214, 216, 216, 222, 222, 238, 238, 251, 251, 307, 307, 330, 330, 363, 363, 363, 363, 372, 372, 412, 412, 466, 466, 466, 466, 488, 488, 488, 488, 529, 529, 570, 570, 579, 579, 596, 596, 598, 598, 627, 627, 702, 702, 706, 706, 714, 714, 731, 731]}, "(0, 0, ζ)": {"ζ = 0": [0, 0, 0, 76, 76, 82, 82, 95, 95, 98, 98, 125, 125, 126, 130, 142, 142, 159, 170, 174, 174, 176, 193, 230, 233, 233, 238, 272, 272, 276, 307, 323, 323, 323, 323, 342, 342, 342, 342, 407, 409, 444, 444, 448, 448, 454, 454, 458, 458, 524, 525, 525, 526, 552, 553, 575, 575, 576, 576, 595, 595, 600, 636, 654, 661, 661, 686, 686, 686, 687, 724, 724], "ζ = 1/2*": [5, 5, 75, 75, 79, 79, 93, 93, 95, 100, 100, 124, 124, 130, 140, 146, 146, 156, 156, 174, 188, 189, 221, 231, 231, 240, 241, 264, 284, 284, 311, 313, 314, 314, 329, 329, 329, 329, 379, 404, 414, 414, 415, 421, 424, 424, 433, 468, 468, 530, 531, 553, 553, 553, 553, 574, 574, 574, 575, 575, 603, 603, 640, 652, 661, 661, 693, 693, 693, 694, 720, 720], "ζ = 1": [34, 34, 66, 66, 73, 73, 90, 90, 94, 94, 123, 123, 126, 126, 140, 140, 147, 147, 177, 177, 209, 209, 221, 221, 228, 228, 251, 251, 281, 281, 286, 286, 298, 298, 334, 334, 334, 334, 386, 386, 387, 387, 408, 408, 476, 476, 477, 477, 480, 480, 495, 495, 569, 569, 570, 570, 573, 573, 574, 574, 614, 614, 646, 646, 660, 660, 698, 698, 700, 700, 715, 715]}}, "density_of_states": {"bin_width_cm-1": 40, "percent_of_modes": [0, 4, 9, 8, 7, 9, 6, 5, 4, 4, 7, 4, 3, 5, 8, 4, 2, 9, 2]}, "mean_frequency_cm-1": 363, "mean_frequency_by_element_cm-1": {"Hf": 147, "Zr": 215, "O": 453}, "debye_temperature_of_the_mean_frequency_K": 696, "widest_gap_cm-1": 0, "zero_point_energy_meV_per_atom": 67.4, "vibrational_free_energy_meV_per_atom": {"50 K": 67, "100 K": 66, "200 K": 56, "298 K": 39, "600 K": -47, "1000 K": -218}, "vibrational_entropy_J_per_K_mol_atoms": {"50 K": 1.5, "100 K": 5.1, "200 K": 13.0, "298 K": 19.7, "600 K": 34.6, "1000 K": 46.7}, "isochoric_heat_capacity_J_per_K_mol_atoms": {"50 K": 3.1, "100 K": 7.9, "200 K": 14.9, "298 K": 18.9, "600 K": 23.0, "1000 K": 24.2}, "isochoric_specific_heat_at_298_K_J_per_g_K": 0.339, "mean_on_site_force_constant_N_per_m": {"Hf": 333, "Zr": 327, "O": 224}, "rms_displacement_along_one_axis_at_298_K_Å": {"Hf": 0.068, "Zr": 0.067, "O": 0.085}, "rms_displacement_along_one_axis_at_0_K_Å": {"Hf": 0.029, "Zr": 0.034, "O": 0.055}, "rms_displacement_by_axis_at_298_K_Å": {"Hf": {"c": 0.068, "perpendicular to c": 0.069}, "Zr": {"c": 0.065, "perpendicular to c": 0.068}, "O": {"c": 0.073, "perpendicular to c": 0.091}}}, "structure": {"cell": {"a": 7.178, "c": 10.43}, "sites": [["Hf", "8b", 0, 0.2498, 0], ["Zr", "8b", 0, 0.2502, 0.501], ["O", "4a", 0, 0, 0.1514], ["O", "4a", 0, 0, 0.4016], ["O", "4a", 0, 0, 0.6531], ["O", "4a", 0, 0, 0.9029], ["O", "16c", 0.2482, 0.2489, 0.8488]], "relaxed_in": "r²SCAN", "starting_structure": "a calculated one from the Alexandria database"}, "ground_state": {"method": "r²SCAN", "program": "dft", "energy_above_hull_meV_per_atom": 37, "magnetic_order": "none"}, "notes_on_the_results": {"notes": ["The zone's boundary is listed only where a wave doubles the cell. The softest mode there has 68% of its kinetic energy on Hf and 24% on Zr, and moves the atoms mostly perpendicular to c. Hf moves furthest.", "The spectrum has no gap wider than 6 cm⁻¹."]}, "run_times": {"this_property": ["r²SCAN single point (24 atoms, 4×4×4 k-mesh): 31 s on 4 vCPUs (AMD EPYC).", "r²SCAN single point, 94 runs: from 17 s (24 atoms, 4×4×4 k-mesh) to 83 s (48 atoms, 32 k-points) on 16 vCPUs (AMD EPYC), summing to 61 min.", "r²SCAN DFPT permittivity and Born charges with their ground state (24 atoms, 75 k-points, further k-points of its own for the field's response): 22 s on 16 vCPUs (AMD EPYC).", "phonopy, phonon spectrum and thermal properties from given force constants (24 atoms): 8 s on 4 vCPUs (AMD EPYC).", "phonopy, phonon density of states from given force constants (24 atoms): 4 s on 4 vCPUs (AMD EPYC).", "phonopy, phonon dispersion from given force constants (24 atoms): 2 s on 4 vCPUs (AMD EPYC).", "Together these used 16 vCPU-hours."]}}